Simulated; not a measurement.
{"material": "amorphous SiO₂/largely crystalline HfO₂ with an oxide layer of 75% Ta and 25% Ga", "family": "dipole layers between amorphous silica and largely crystalline hafnia", "design": {"dopant": "Ga", "codopant": "Ta", "share": 75}, "added_cations_1e14_per_cm2": {"Ga": 1.81, "Ta": 5.44}, "method": "Learned potentials made this structure. NEP89 quenched the two films, and PET-MAD relaxed them, and then, with every mass set to 25 u, melted the middle of the stack at 5000 K, held it at 3200 K for 4.5 ps, cooled it to 1400 K in 9 ps and then to 100 K, and relaxed it. r²SCAN at 500 eV (PAW, Γ point, dipole correction) then relaxed it for up to 12 steps, towards 0.12 eV/Å. Atoms tagged 0 stayed where the potentials put them, and those tagged 2 moved as one body. The undoped stacks' and crystalline oxides' values were calculated beforehand in the DFT code, with the same PAW files. A threshold shift is the vacuum step of a blank, which is the same stack with a layer of HfO₂, less this stack's.", "check_against_measurements": "This method missed its check: for six elements, differences between mean shifts were 0.32 V off, where 0.25 was allowed and predicting no change gives 0.44. That supports a large change's direction, and not its size. The other quantities are unchecked. No measured shift was compared for Ga.", "limits": "There is no silicon channel, gate metal or fixed charge, and the layer was put at the interface by hand. The potentials have no explicit long-range electrostatics. PET-MAD's energies favour large dipoles more than r²SCAN's do, so it probably exaggerates differences between layers. The slab's free faces can set its gap. The melt's height is fixed by an assumed volume for each oxide, which the added thickness mostly repeats.", "note": "This is one small glass. Its step scatters from glass to glass by 0.6 to 1.2 V, depending on the layer, so only the mean of many is a prediction. A state's shares are as the DFT code divides it among the atoms, and another division would give other shares.", "zero_of_the_shifts": "The blank only adds HfO₂ to HfO₂, which should shift nothing, yet its vacuum step lies 0.26 ± 0.05 V from that of the stack with no layer, for an unknown cause. So the zero of these shifts is unsure by about that much, and those from the blank were mostly more negative than the measured ones. This layer's mean shift is negative from the blank and positive from the stack with no layer, so the calculation doesn't show which way it moves a threshold.", "threshold_shift_of_all_cells_V": {"mean": -0.124, "standard_error": 0.075, "cells": 127, "mean_from_the_stack_with_no_layer": 0.145}, "r2SCAN": {"vacuum_step_hafnia_less_silica_eV": -1.822, "slab_gap_eV": 3.759, "highest_filled_state_shares": {"O": 0.95, "Si": 0.0, "Hf": 0.05, "Ga": 0.0, "Ta": 0.0}, "lowest_empty_state_shares": {"O": 0.37, "Si": 0.0, "Hf": 0.07, "Ga": 0.02, "Ta": 0.53}, "threshold_shift_V": -0.101, "largest_force_left_eV_per_angstrom": 0.108, "dopants": {"Ga": {"effective_coordination_number": 3.42, "oxygen_bond_angstrom": 1.817, "share_of_its_oxygens_on_Si": 0.29, "share_of_its_oxygens_on_Hf": 0.14}, "Ta": {"effective_coordination_number": 4.98, "oxygen_bond_angstrom": 1.937, "share_of_its_oxygens_on_Si": 0.11, "share_of_its_oxygens_on_Hf": 0.7}}, "Si_O_Si_bridges": 45, "oxygens_on_one_Si": 6, "O_O_bonds": 0}, "structure_from_the_learned_potentials": {"cell_angstrom": [10.5, 10.5, 29.0], "elements": "O O O O O Si O Si O O O O Si O Si O Si O Si O O O O Si O Si Si Si O Si O O O Si O Si Si O Si Si O O Si O O Si O Si O O O O O O O Si Si O O O O Si O O O O O O Si O O Si O O O O Hf O Hf Hf Hf Hf O O O O O O O Hf O O O O O O Hf O Hf Hf O O O O O O Hf O O O O Hf O Hf O O O Hf O Hf O O O O Hf O O O O O Hf Hf Hf O O Hf Hf O O Hf O Hf Hf Hf Ga Ta O O O Ta O O O O Ta O Ta O Ga O Ta O O O O O O Ta O O", "tags": "11101000101010011001111111101001000111111101001000110011101000000100001011211122222121222121112122121111212211212121222222112212221211111211211211111111111111111111111111", "positions_angstrom": [[4.524, 1.21, 10.053], [2.43, 7.425, 9.429], [5.421, 4.8, 12.069], [7.817, 4.798, 7.776], [10.358, 3.589, 11.961], [1.522, 1.25, 6.025], [5.402, 3.393, 7.519], [4.64, 0.647, 6.156], [3.363, 8.829, 15.553], [2.52, 8.545, 5.205], [4.245, 4.617, 9.578], [1.077, 5.396, 6.506], [5.59, 0.386, 9.171], [9.558, 6.74, 7.737], [8.636, 4.002, 6.62], [9.414, 0.835, 8.632], [2.017, 6.997, 10.932], [3.071, 0.876, 5.911], [10.462, 2.067, 8.379], [1.794, 8.528, 11.691], [8.31, 9.508, 10.247], [7.616, 7.037, 9.294], [3.027, 0.556, 11.983], [9.981, 5.095, 11.425], [8.784, 1.59, 11.058], [8.387, 0.594, 9.841], [2.92, 9.651, 11.184], [1.106, 8.886, 5.922], [9.145, 5.708, 12.642], [4.436, 5.568, 5.524], [0.708, 10.421, 5.462], [0.503, 2.438, 9.854], [4.964, 9.688, 5.523], [10.241, 6.297, 6.318], [1.336, 2.779, 5.42], [5.409, 8.397, 12.481], [4.075, 4.676, 11.204], [5.92, 9.712, 13.259], [4.084, 1.731, 11.5], [5.802, 0.791, 13.587], [3.14, 5.978, 11.534], [9.224, 5.02, 9.972], [2.011, 4.146, 6.052], [6.976, 1.152, 9.347], [1.316, 8.785, 7.549], [4.153, 4.334, 8.004], [3.41, 3.199, 11.549], [5.995, 3.208, 5.995], [0.04, 7.7, 5.54], [4.352, 5.691, 7.145], [0.668, 6.156, 11.103], [7.235, 1.181, 14.202], [7.597, 3.036, 5.889], [9.241, 5.176, 5.65], [2.746, 9.937, 9.573], [10.312, 2.088, 11.324], [7.126, 8.374, 10.07], [9.753, 3.099, 7.361], [6.6, 7.849, 11.53], [5.626, 4.54, 5.13], [3.855, 8.33, 7.444], [4.02, 8.399, 5.814], [4.667, 7.1, 5.078], [5.421, 1.825, 5.391], [1.115, 1.322, 7.57], [5.918, 9.282, 9.378], [2.792, 3.655, 7.405], [5.012, 0.698, 7.741], [2.661, 8.774, 8.466], [3.067, 4.83, 5.01], [9.737, 2.755, 15.826], [8.626, 5.834, 8.706], [8.614, 0.502, 16.19], [8.307, 8.26, 15.575], [2.254, 2.116, 23.989], [5.731, 5.798, 20.311], [2.286, 6.719, 18.588], [3.97, 7.934, 18.648], [7.504, 8.513, 23.562], [2.252, 5.927, 22.466], [0.503, 8.514, 23.564], [0.504, 3.263, 23.564], [7.504, 7.04, 22.174], [5.9, 8.522, 20.075], [0.503, 9.765, 21.979], [9.603, 8.317, 13.18], [0.504, 1.792, 22.174], [5.754, 7.368, 23.988], [0.504, 4.515, 21.981], [4.01, 9.567, 19.877], [9.251, 9.807, 23.935], [2.291, 0.38, 20.221], [4.317, 5.265, 18.107], [7.19, 3.834, 14.536], [9.252, 2.116, 23.988], [4.549, 5.074, 15.054], [4.004, 8.513, 23.565], [7.502, 1.79, 22.174], [2.348, 1.796, 18.434], [5.753, 5.927, 22.466], [0.395, 6.232, 17.938], [3.88, 2.52, 19.545], [6.263, 3.336, 19.573], [7.209, 0.275, 18.391], [2.253, 7.366, 23.99], [1.903, 3.77, 17.942], [5.752, 0.678, 22.463], [9.253, 7.366, 23.989], [4.11, 2.554, 16.952], [9.156, 8.531, 20.125], [4.001, 4.513, 21.983], [9.255, 7.116, 18.687], [7.503, 9.764, 21.978], [5.811, 6.977, 18.637], [4.001, 9.763, 21.98], [7.507, 8.339, 18.254], [2.251, 9.808, 23.938], [2.252, 0.678, 22.464], [0.503, 7.041, 22.175], [9.253, 0.678, 22.463], [5.753, 2.117, 23.988], [5.752, 4.559, 23.94], [4.516, 1.099, 14.52], [1.641, 8.379, 19.496], [7.503, 3.262, 23.564], [4.003, 1.791, 22.175], [5.71, 0.476, 20.318], [4.003, 7.04, 22.178], [7.501, 4.514, 21.981], [2.25, 4.558, 23.941], [8.019, 4.4, 19.594], [9.253, 5.927, 22.465], [5.665, 1.762, 18.528], [9.73, 5.747, 15.482], [9.19, 5.896, 20.299], [0.088, 0.232, 16.575], [4.259, 4.405, 19.948], [9.253, 4.556, 23.937], [5.836, 10.01, 16.206], [3.858, 0.159, 16.065], [5.754, 9.808, 23.937], [0.33, 9.918, 19.782], [0.092, 4.381, 16.751], [4.003, 3.262, 23.565], [0.072, 9.827, 13.141], [7.877, 2.434, 15.493], [5.49, 1.712, 12.306], [4.271, 8.828, 11.427], [2.592, 5.639, 20.207], [7.537, 9.699, 19.943], [0.466, 1.056, 18.534], [9.361, 3.847, 18.306], [1.827, 4.022, 15.489], [2.062, 0.92, 16.596], [8.867, 6.841, 14.172], [5.619, 7.295, 16.564], [4.216, 7.162, 15.425], [2.79, 6.335, 16.48], [6.026, 5.01, 13.75], [6.814, 2.477, 16.989], [7.527, 9.517, 16.651], [0.565, 10.07, 14.835], [7.059, 6.488, 14.089], [4.709, 7.405, 13.575], [7.587, 5.876, 18.301], [0.397, 0.833, 12.175], [9.036, 0.457, 20.366], [3.363, 4.253, 16.432], [10.087, 9.19, 17.794], [4.069, 0.274, 18.204]]}, "structure_after_r2SCAN": {"cell_angstrom": [10.5, 10.5, 29.0], "elements": "O O O O O Si O Si O O O O Si O Si O Si O Si O O O O Si O Si Si Si O Si O O O Si O Si Si O Si Si O O Si O O Si O Si O O O O O O O Si Si O O O O Si O O O O O O Si O O Si O O O O Hf O Hf Hf Hf Hf O O O O O O O Hf O O O O O O Hf O Hf Hf O O O O O O Hf O O O O Hf O Hf O O O Hf O Hf O O O O Hf O O O O O Hf Hf Hf O O Hf Hf O O Hf O Hf Hf Hf Ga Ta O O O Ta O O O O Ta O Ta O Ga O Ta O O O O O O Ta O O", "tags": "11101000101010011001111111101001000111111101001000110011101000000100001011211122222121222121112122121111212211212121222222112212221211111211211211111111111111111111111111", "positions_angstrom": [[4.487, 1.269, 9.989], [2.475, 7.426, 9.417], [5.546, 4.933, 12.062], [7.817, 4.798, 7.776], [10.306, 3.73, 11.973], [1.522, 1.25, 6.025], [5.402, 3.393, 7.519], [4.64, 0.647, 6.156], [3.759, 9.23, 15.553], [2.52, 8.545, 5.205], [4.292, 4.641, 9.576], [1.077, 5.396, 6.506], [5.6, 0.424, 9.168], [9.558, 6.74, 7.737], [8.636, 4.002, 6.62], [9.413, 0.856, 8.635], [2.122, 7.043, 10.942], [3.071, 0.876, 5.911], [10.462, 2.067, 8.379], [2.001, 8.547, 11.701], [8.362, 9.55, 10.216], [7.625, 7.057, 9.283], [3.023, 0.668, 11.952], [10.013, 5.248, 11.435], [8.812, 1.636, 11.059], [8.398, 0.639, 9.851], [3.013, 9.739, 11.171], [1.106, 8.886, 5.922], [9.22, 5.983, 12.622], [4.436, 5.568, 5.524], [0.708, 10.421, 5.462], [0.487, 2.513, 9.846], [4.964, 9.688, 5.523], [10.241, 6.297, 6.318], [1.336, 2.779, 5.42], [5.591, 8.659, 12.471], [4.19, 4.753, 11.208], [6.201, 9.93, 13.277], [4.117, 1.801, 11.452], [6.075, 1.043, 13.482], [3.261, 6.051, 11.539], [9.252, 5.101, 9.995], [2.011, 4.146, 6.052], [6.974, 1.2, 9.392], [1.316, 8.785, 7.549], [4.153, 4.334, 8.004], [3.514, 3.294, 11.589], [5.995, 3.208, 5.995], [0.04, 7.7, 5.54], [4.352, 5.691, 7.145], [0.771, 6.205, 11.111], [7.504, 1.601, 13.951], [7.597, 3.036, 5.889], [9.241, 5.176, 5.65], [2.764, 9.947, 9.561], [10.301, 2.234, 11.326], [7.178, 8.426, 10.024], [9.753, 3.099, 7.361], [6.707, 7.978, 11.526], [5.626, 4.54, 5.13], [3.855, 8.33, 7.444], [4.02, 8.399, 5.814], [4.667, 7.1, 5.078], [5.421, 1.825, 5.391], [1.115, 1.322, 7.57], [5.971, 9.32, 9.328], [2.792, 3.655, 7.405], [5.012, 0.698, 7.741], [2.661, 8.774, 8.466], [3.067, 4.83, 5.01], [10.107, 3.022, 15.87], [8.626, 5.834, 8.706], [8.929, 0.862, 15.813], [8.611, 8.488, 15.673], [2.669, 2.698, 23.97], [6.105, 6.321, 20.298], [2.585, 7.16, 18.543], [4.175, 8.487, 18.816], [7.919, 9.095, 23.543], [2.668, 6.509, 22.447], [0.919, 9.096, 23.545], [0.919, 3.845, 23.545], [7.919, 7.622, 22.155], [6.293, 9.071, 20.082], [0.918, 10.347, 21.96], [9.84, 8.6, 13.286], [0.92, 2.374, 22.155], [6.17, 7.95, 23.969], [0.919, 5.097, 21.962], [4.531, 10.171, 19.889], [9.667, 10.389, 23.916], [2.68, 0.734, 20.139], [4.591, 5.773, 18.118], [7.543, 4.218, 14.364], [9.668, 2.698, 23.968], [4.888, 5.445, 15.079], [4.42, 9.095, 23.546], [7.918, 2.372, 22.154], [2.782, 2.254, 18.394], [6.168, 6.509, 22.447], [0.708, 6.592, 17.8], [4.272, 3.015, 19.55], [6.645, 3.912, 19.442], [7.647, 0.848, 18.338], [2.668, 7.948, 23.971], [2.248, 4.208, 17.949], [6.168, 1.26, 22.444], [9.669, 7.948, 23.97], [4.496, 3.051, 16.969], [9.518, 9.13, 20.175], [4.417, 5.095, 21.964], [9.767, 7.725, 18.717], [7.918, 10.346, 21.959], [6.19, 7.52, 18.658], [4.417, 10.345, 21.962], [7.89, 8.856, 18.343], [2.666, 10.39, 23.919], [2.668, 1.26, 22.445], [0.919, 7.623, 22.156], [9.669, 1.26, 22.444], [6.168, 2.699, 23.97], [6.168, 5.141, 23.921], [4.894, 1.44, 14.513], [1.38, 8.631, 19.204], [7.918, 3.844, 23.545], [4.419, 2.373, 22.156], [6.168, 1.057, 20.296], [4.418, 7.622, 22.159], [7.916, 5.096, 21.962], [2.666, 5.14, 23.922], [8.396, 4.997, 19.585], [9.669, 6.509, 22.446], [6.098, 2.314, 18.431], [9.941, 5.989, 15.417], [9.644, 6.462, 20.274], [0.391, 0.992, 16.484], [4.628, 4.914, 19.931], [9.668, 5.138, 23.918], [6.285, 10.38, 16.274], [4.298, 0.519, 16.084], [6.169, 10.39, 23.918], [0.65, 10.486, 19.744], [0.397, 4.789, 16.769], [4.419, 3.844, 23.546], [0.183, 10.171, 13.335], [8.218, 2.784, 15.286], [5.583, 1.751, 12.137], [4.469, 9.141, 11.432], [2.942, 6.175, 20.207], [7.936, 10.281, 19.901], [0.874, 1.602, 18.493], [9.667, 4.282, 18.32], [2.126, 4.441, 15.501], [2.492, 1.319, 16.592], [9.042, 7.112, 14.183], [5.911, 7.723, 16.632], [4.566, 7.545, 15.422], [3.113, 6.773, 16.448], [6.261, 5.341, 13.665], [7.164, 2.872, 16.765], [8.036, 9.925, 16.654], [0.919, 10.494, 14.911], [7.196, 6.867, 14.118], [4.84, 7.677, 13.525], [7.972, 6.45, 18.319], [0.437, 1.095, 12.276], [9.452, 1.058, 20.339], [3.668, 4.705, 16.434], [10.12, 9.962, 17.678], [4.553, 0.797, 18.182]]}, "run_times": ["melt and quench of 2 cells with the learned potential PET-MAD, 64 runs (170 atoms): 2,412 to 5,219 s each on 4 vCPUs (AMD EPYC, Intel Xeon).", "r²SCAN relaxation, 128 runs (170 atoms): 120 to 754 s each on 16 vCPUs (AMD EPYC, Intel Xeon).", "HSE06 single point, 4 runs (170 atoms): 473 to 785 s each on 16 vCPUs (AMD EPYC, Intel Xeon)."]}